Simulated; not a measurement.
{"formula": "Ta5W4Ru", "space_group": "P4/mmm", "property": "optical response and colour of a metal", "method": {"name": "r²SCAN", "program": "dft", "known_error": "In our tests on 21 metals, its reflectance near 633 nm missed the measured one by 4 percentage points in the median, but by 19 to 28 in copper, TiN and AuAl₂, and in an earlier test by 38 in VN."}, "notes": ["The spectrum is that of independent particles, without local fields or spin–orbit coupling. The free electrons' damping isn't calculated, but taken as 0.1 eV. The transitions between bands are smeared by 0.1 eV, and their lifetimes, which would smooth peaks and dips, are left out.", "A reflectance is a flat surface's at normal incidence, and the colour is that of its mirror reflection in daylight. They and ε are means over polarisations. The film is free-standing and has that mean ε, and the sunlight is AM1.5G. The sphere is far smaller than the wavelength, and a value for a range is a mean over photon energy.", "The lowest plasmon is taken as the first energy at which ε₁ rises through zero with an ε₂ under 2, or under 5 if that zero is sharp."], "values": {"unscreened_plasma_energy_of_free_electrons_eV": 5.78, "least_unscreened_plasma_energy_over_polarisations_eV": 4.61, "polarisation_of_plasmon_and_onset": "across c", "lowest_plasmon_eV": null, "interband_onset_eV": null, "reflectance_percent": {"450 nm": 51, "550 nm": 53, "633 nm": 58, "650 nm": 59}, "permittivity_at_633_nm": {"ε1": -3.5, "ε2": 22}, "interband_ε2": {"0.5 eV": 80, "0.75 eV": 42, "1 eV": 41, "1.25 eV": 43, "1.5 eV": 27, "2 eV": 21, "3 eV": 18, "5 eV": 19}, "plasmonic_quality_−ε1/ε2_at_633_nm": 0.16, "colour_CIELAB": {"L*": 79, "a*": 2, "b*": 3, "C*": 3}, "sunlight_absorbed_by_an_opaque_piece_percent": 37, "daylight_through_a_10_nm_film_percent": 22, "width_of_hyperbolic_range_eV": 0.0, "absorption_of_a_small_sphere_in_water_um2_per_um3": {"400 to 700 nm": 13, "700 to 1350 nm": 4.2}, "mean_interband_ε2_from_800_to_2500_nm": 44}, "structure": {"cell": {"a": 3.209, "c": 16.104}, "sites": [["Ta", "1a", 0, 0, 0], ["Ta", "2g", 0, 0, 0.202], ["Ta", "2g", 0, 0, 0.401], ["W", "2h", 0.5, 0.5, 0.1005], ["W", "2h", 0.5, 0.5, 0.3024], ["Ru", "1d", 0.5, 0.5, 0.5]], "relaxed_in": "r²SCAN", "starting_structure": "a calculated one from the Open Quantum Materials Database"}, "ground_state": {"method": "r²SCAN", "program": "dft", "energy_above_hull_meV_per_atom": 13, "magnetic_order": "none"}, "notes_on_the_results": {"notes": ["The free electrons' plasma energy is 5.78 eV (6.3 across c and 4.6 along c). The plasmon is given for light polarised across c, where the crystal conducts best. That polarisation's ε₁ first rises through zero at 2.21 eV, but with an ε₂ of 20 that is too damped to count as a plasmon. That polarisation has no plasmon up to 24 eV.", "Up to 8 eV, the mean ε₂ of the transitions between bands has a local peak of 20 at 5.1 eV. For light polarised across c, the ε₂ of the transitions between bands is already over 1 at 0.3 eV, the lowest energy that is looked at, so no onset is given.", "At 633 nm, depending on the polarisation, it reflects 59% across c and 56% along c, a contrast of 3 points.", "The absorption of a small sphere of it in water has no strong, clear peak between 0.5 and 5 eV, but rises to 27 μm² per μm³ by 5 eV. The sphere's plasmon needs ε₁ near −3.5 and a small ε₂."]}, "run_times": {"this_property": ["r²SCAN single point with independent-particle optics (10 atoms, 392 k-points, 170 bands, k·p interpolation between the k-points): 2.6 min on 4 vCPUs (AMD EPYC)."]}}